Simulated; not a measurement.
{"material": "amorphous Sn₆₀In₂₆Ga₁₄ oxide", "family": "amorphous oxide semiconductors", "design": {"base": "Sn", "second": "In", "second_percent": 26, "third": "Ga", "third_percent": 14, "fourth": null, "fourth_percent": 0}, "nominal_atomic_percent": {"Ga": 5.0, "In": 9.29, "O": 64.29, "Sn": 21.43}, "method": "One cell of this glass, which learned potentials quenched from the melt and DFT then relaxed. One cell's values scatter about the glass's. Springs kept the hot anions from pairing. So fast a quench leaves more disorder than a real glass has, and the composition may really crystallise or unmix. VASP then calculated the cells in r²SCAN+rVV10 at one k-point, without spin. A cell counts as relaxed if no force is over 0.15 eV/Å. A learned potential proposes how the ions follow a strain or a field, and directions in which it slides are pinned. That can leave one cell's modulus a fifth too high. The moduli are Voigt's averages, an upper bound. Neighbours are counted within 1.32 times the cation's usual distance to its three nearest anions, and their means are over the cations. The mean bond length averages each kind of bond's median. The formation energy is from the elements' crystals and molecules, whose runs had their own cutoff and k-meshes, with no correction. The electrons' responses are plain r²SCAN's. ε∞ is from our DFT code, by perturbation theory on a 3×3×3 mesh, with the cells as VASP had relaxed them. The ions' part of κ is VASP's, with Born charges from a finite field at one k-point. The spectrum is VASP's, of independent electrons on a 3×3×3 mesh, with the empty bands raised by HSE06's shift. Tauc's line is fitted where α is 30,000 to 200,000 per cm, and no gap is given where it ends well below the cells' lowest transitions. The index is at 633 nm, from our DFT code's ε∞, with that spectrum's dispersion.", "check_against_measurements": {"summary": "Against measurements on dense films and bulk glasses of oxides and oxynitrides, this method's mean error, and its root-mean-square error in a change, were: density 1% low and 5% (45 cases); Young's modulus 18% low and 21% (29 cases); index 1% high and 3% (34 cases); dielectric constant κ 3% low and 37% (76 cases); Tauc gap 13% low and 23% (31 cases, and 1 with no value). Over amorphous materials of all sorts, they were 1% high and 2% for 50 bond lengths, and 1% high and 13% for 53 coordination numbers. No formation energy or thermal conductivity was compared. Those cases had ε∞ from VASP's finite field at one k-point, so the index and κ with our DFT code's ε∞ haven't been compared with measurements.", "properties": {"density": {"bar": "met", "least_change_taken_as_resolved": "12%"}, "Young's modulus": {"bar": "missed, with an error in a change of 21% (23% among films), against a bar of 11% and 64% for predicting no change", "least_change_taken_as_resolved": "26%"}, "refractive index": {"bar": "missed, with an error in a change of 4.1% among films, against a bar of 3.5% and 19% for predicting no change", "least_change_taken_as_resolved": "7%"}, "dielectric constant κ": {"bar": "missed, with an error in a change of 37% (45% among films), against a bar of 15% and 90% for predicting no change", "least_change_taken_as_resolved": "57%"}, "mean bond length": {"bar": "missed, with an error in a change of 2.7% among films, against a bar of 2% and 22% for predicting no change", "least_change_taken_as_resolved": "4%"}, "mean coordination number": {"bar": "missed, with an error in a change of 13% (15% among films), against a bar of 10% and 69% for predicting no change", "least_change_taken_as_resolved": "17%"}}}, "atoms_in_the_cell": {"Ga": 5, "In": 9, "O": 63, "Sn": 21}, "density_g_per_cm3": 6.463, "youngs_modulus_gpa": 104.35, "mean_coordination": 5.543, "mean_bond_length_angstrom": 2.065, "formation_energy_ev_per_atom": -1.789, "static_dielectric_constant": 15.878, "refractive_index": 2.114, "bulk_modulus_gpa": 107.222, "shear_modulus_gpa": 39.001, "electronic_dielectric_constant": 4.243, "hse06_gap_between_levels_at_gamma_ev": 2.252, "failures": [], "structure_from_the_learned_potential": {"cubic_cell_side_angstrom": 10.801, "positions_angstrom": {"Ga": [[1.32, 10.691, 4.548], [10.237, 7.649, 9.422], [3.908, 1.438, 5.208], [2.164, 2.262, 9.983], [1.035, 5.181, 8.212]], "In": [[9.375, 9.419, 6.713], [3.617, 3.959, 2.458], [4.106, 4.198, 6.904], [9.767, 6.621, 3.482], [7.693, 9.009, 4.072], [6.028, 1.403, 2.805], [4.33, 0.921, 8.45], [1.936, 7.799, 2.268], [6.64, 6.785, 9.245]], "O": [[2.123, 3.556, 5.903], [5.219, 5.344, 2.867], [8.472, 7.425, 10.113], [6.239, 10.688, 7.772], [6.257, 5.512, 0.129], [8.183, 4.181, 5.964], [5.173, 10.78, 5.331], [6.746, 10.254, 2.747], [8.031, 10.432, 5.586], [1.468, 4.231, 2.598], [2.445, 2.156, 1.287], [1.815, 8.126, 8.654], [5.812, 1.597, 9.819], [2.412, 8.995, 0.578], [2.969, 0.541, 10.11], [7.707, 6.076, 3.882], [10.131, 1.84, 6.031], [4.092, 7.95, 2.73], [7.764, 2.011, 7.757], [10.251, 4.629, 4.318], [2.366, 0.749, 5.948], [5.425, 5.585, 5.855], [5.059, 9.387, 10.512], [3.441, 7.936, 5.812], [10.681, 3.776, 7.825], [9.133, 10.449, 8.56], [3.815, 9.757, 7.886], [7.919, 5.72, 7.896], [8.718, 5.04, 1.652], [7.446, 10.079, 0.155], [3.237, 5.23, 4.294], [0.705, 1.416, 8.918], [10.395, 9.086, 10.653], [8.777, 7.71, 5.432], [0.147, 5.975, 9.655], [9.272, 8.625, 2.738], [4.233, 3.796, 0.422], [0.912, 6.048, 6.506], [5.184, 4.416, 8.768], [0.972, 1.563, 3.927], [6.878, 7.784, 1.709], [0.081, 6.794, 1.61], [10.359, 7.95, 7.66], [1.876, 4.107, 10.016], [10.682, 3.397, 0.58], [4.418, 0.149, 2.0], [6.769, 2.853, 1.421], [0.548, 9.512, 5.754], [1.919, 9.866, 3.031], [8.021, 3.775, 9.855], [2.851, 5.449, 8.064], [2.893, 2.461, 8.183], [4.984, 2.239, 6.567], [2.637, 6.105, 0.792], [5.973, 8.064, 4.87], [8.89, 1.424, 10.565], [6.507, 7.833, 7.385], [4.357, 2.368, 3.694], [1.034, 7.006, 4.086], [9.417, 2.373, 2.713], [4.522, 7.051, 9.486], [7.301, 2.056, 4.475], [0.507, 0.567, 1.021]], "Sn": [[5.371, 9.205, 1.645], [5.121, 9.042, 6.529], [6.029, 3.522, 10.364], [7.363, 6.275, 5.981], [8.726, 3.154, 0.908], [1.096, 2.167, 6.979], [6.918, 5.763, 2.015], [3.641, 5.317, 9.954], [2.553, 0.077, 1.304], [10.425, 0.217, 10.051], [8.604, 8.678, 0.867], [4.543, 6.714, 4.32], [9.157, 2.952, 4.662], [1.336, 5.061, 4.742], [0.624, 2.33, 2.192], [1.504, 7.957, 6.673], [6.783, 1.125, 6.191], [3.412, 8.743, 9.636], [0.807, 5.21, 0.666], [7.446, 0.491, 9.359], [8.652, 3.828, 7.91]]}}, "structure_relaxed_by_dft": {"cubic_cell_side_angstrom": 10.785, "positions_angstrom": {"Ga": [[1.33, 10.673, 4.551], [10.238, 7.647, 9.401], [3.874, 1.461, 5.202], [2.174, 2.256, 9.99], [1.044, 5.142, 8.233]], "In": [[9.364, 9.423, 6.696], [3.611, 3.961, 2.444], [4.122, 4.211, 6.897], [9.751, 6.621, 3.493], [7.678, 9.023, 4.063], [5.998, 1.399, 2.798], [4.316, 0.913, 8.447], [1.933, 7.776, 2.271], [6.624, 6.808, 9.245]], "O": [[2.135, 3.538, 5.905], [5.206, 5.334, 2.863], [8.469, 7.402, 10.108], [6.224, 10.674, 7.76], [6.235, 5.511, 0.129], [8.177, 4.173, 5.962], [5.145, 10.774, 5.312], [6.737, 10.248, 2.718], [8.01, 10.438, 5.579], [1.463, 4.227, 2.585], [2.434, 2.153, 1.239], [1.786, 8.13, 8.654], [5.801, 1.596, 9.807], [2.424, 8.962, 0.588], [2.956, 0.489, 10.092], [7.694, 6.069, 3.878], [10.165, 1.799, 5.964], [4.097, 7.936, 2.716], [7.752, 2.016, 7.745], [10.241, 4.607, 4.301], [2.358, 0.732, 5.982], [5.429, 5.581, 5.835], [5.078, 9.375, 10.47], [3.425, 7.92, 5.801], [10.658, 3.742, 7.818], [9.131, 10.443, 8.542], [3.796, 9.741, 7.861], [7.898, 5.724, 7.894], [8.702, 5.012, 1.653], [7.451, 10.048, 0.138], [3.229, 5.224, 4.291], [0.72, 1.394, 8.91], [10.397, 9.076, 10.642], [8.762, 7.711, 5.423], [0.139, 5.964, 9.652], [9.264, 8.627, 2.744], [4.216, 3.779, 0.409], [0.907, 6.016, 6.513], [5.187, 4.42, 8.751], [1.117, 1.569, 3.883], [6.867, 7.77, 1.695], [0.062, 6.792, 1.612], [10.32, 7.924, 7.629], [1.861, 4.117, 9.987], [10.663, 3.387, 0.57], [4.399, 0.151, 1.981], [6.753, 2.849, 1.424], [0.546, 9.501, 5.754], [1.914, 9.826, 3.034], [8.007, 3.764, 9.849], [2.863, 5.457, 8.049], [2.902, 2.467, 8.193], [4.978, 2.253, 6.552], [2.631, 6.092, 0.806], [5.958, 8.071, 4.849], [8.872, 1.417, 10.557], [6.485, 7.834, 7.375], [4.331, 2.369, 3.671], [1.034, 6.991, 4.095], [9.418, 2.347, 2.722], [4.502, 7.057, 9.483], [7.278, 2.059, 4.457], [0.49, 0.561, 1.038]], "Sn": [[5.36, 9.193, 1.625], [5.106, 9.033, 6.507], [6.018, 3.518, 10.346], [7.355, 6.284, 5.977], [8.711, 3.136, 0.914], [1.104, 2.152, 6.983], [6.906, 5.756, 2.011], [3.64, 5.318, 9.945], [2.528, 0.065, 1.311], [10.405, 0.217, 10.044], [8.607, 8.658, 0.872], [4.532, 6.71, 4.311], [9.136, 2.943, 4.662], [1.335, 5.047, 4.751], [0.628, 2.335, 2.185], [1.491, 7.931, 6.67], [6.756, 1.139, 6.181], [3.399, 8.753, 9.619], [0.794, 5.206, 0.675], [7.432, 0.486, 9.341], [8.632, 3.839, 7.912]]}}, "run_times": ["r²SCAN response to a field in our DFT code, 4 runs (98 atoms): 25 to 28 s each on one H100."]}